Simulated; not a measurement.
{"formula": "(N2H5)(BF4)", "space_group": "C2/c", "property": "spin–orbit splittings at the band edges", "method": {"name": "r²SCAN with spin–orbit coupling", "program": "dft", "known_error": "In our tests on 11 semiconductors with no atom heavier than tellurium, r²SCAN's split-off energies were typically 5% under the measured ones (in Carrier and Wei, arXiv:cond-mat/0403409), while its gaps are usually too narrow, and its spin splittings have had only one test against measurement (Sakano et al., arXiv:1205.3005)."}, "notes": ["The bands, and so the gap, were made self-consistent with spin–orbit coupling, with no atom moved.", "The crystal has an inversion, which with time reversal keeps every level twofold, so no band's spins are split.", "Coordinates of k are in the reciprocal axes of the conventional cell.", "The remaining notes are on the crystal's structure and ground state.", "In a crystal of molecules, the gap in r²SCAN+rVV10 was typically 35 to 45% narrower than by G₀W₀ in our tests."], "values": {"r²SCAN_gap_without_the_coupling_eV": 7.07, "r²SCAN_gap_with_the_coupling_eV": 7.07, "valence_top_at": "zone-boundary point k = (1, 0, 0)", "conduction_bottom_at": "Γ", "valence_spin_splitting_meV": 0, "valence_spin_splitting_coefficient_α_eV_Å": 0, "conduction_spin_splitting_meV": 0, "conduction_spin_splitting_coefficient_α_eV_Å": 0}, "structure": {"cell": {"a": 13.418, "b": 5.334, "c": 11.617, "beta": 112.23}, "sites": [["B", "8f", 0.1107, 0.0666, 0.4163], ["N", "8f", 0.1633, 0.3891, 0.1408], ["N", "8f", 0.1551, 0.4146, 0.7216], ["H", "8f", 0.0924, 0.2928, 0.1], ["H", "8f", 0.0922, 0.3029, 0.6708], ["H", "8f", 0.1341, 0.5009, 0.7873], ["H", "8f", 0.1834, 0.4673, 0.0721], ["H", "8f", 0.2259, 0.2663, 0.1925], ["F", "8f", 0.0407, 0.1313, 0.9103], ["F", "8f", 0.0654, 0.2957, 0.4325], ["F", "8f", 0.1304, 0.079, 0.3068], ["F", "8f", 0.2078, 0.0238, 0.5176]], "relaxed_in": "r²SCAN+rVV10", "starting_structure": "a measured one from the Crystallography Open Database"}, "ground_state": {"method": "r²SCAN+rVV10", "program": "dft", "energy_above_hull_meV_per_atom": 115, "magnetic_order": "none"}, "notes_on_the_results": {"notes": ["Without the coupling, neither edge is a threefold level that lies clear of the other bands, so no split-off energy is given.", "The remaining notes are on the crystal's structure and ground state.", "Its volume ends 9% smaller and its cell's c ends 6% shorter than in the measured structure from which it began. The calculation leaves out thermal and zero-point expansion."]}, "run_times": {"this_property": ["r²SCAN single point, 2 runs (48 atoms): 12 s (30 k-points) and 13 s (98 k-points) on 16 vCPUs (Intel Xeon).", "r²SCAN single point with band energies, 2 runs (48 atoms, 30 k-points): 8 s (bands at 10 k-points) and 22 s (bands at 64 k-points) on 16 vCPUs (Intel Xeon).", "r²SCAN+SOC single point with band energies (48 atoms, 30 k-points, with a search for the band edges over many further k-points): 28 s on 16 vCPUs (Intel Xeon).", "Together these used 22 vCPU-minutes."]}}